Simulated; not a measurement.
{"fragment": "CoCp(CO)2", "formula": "CoC7H5O2", "covered_by": "Cl*, 12 in the cell, or 8.1 a nm²", "abbreviations": {"Cp": "cyclopentadienyl, C5H5"}, "face": "CoSi₂(111)", "about": "Part of a network of reactions for the thermal atomic layer deposition of CoSi2 on itself. The slab was cut from the crystal at rev-vdW-DF2's lattice (a = 5.349 Å), and is 10.7 Å thick, with its lowest 50% of atoms held and Si outermost. In rev-vdW-DF2 it had the lowest surface energy of 18 endings of 9 low-index faces that aren't polar, each in its smallest cell, at chemical potentials midway between those of the film's equilibria with its two neighbouring solids. In rev-vdW-DF2's tests of this slab with Cl, CO and an adatom, a finer k-mesh than the energies' moved an energy of adsorption by up to 0.02 eV (1.6%), a wider cell (where the site was the same) by 0.01 eV (1.2%), and more held layers by 0.09 eV (7.5%), where the percentages are of those energies' mean size.", "method": "Plane-wave PAW DFT in our DFT code. rev-vdW-DF2 made the structures and vibrations, from starts that learned potentials proposed, and r²SCAN+rVV10, optB88-vdW and RPBE are single points on those structures. optB88-vdW is close kin to rev-vdW-DF2, so their agreement shows little. RPBE has no dispersion, so it binds large fragments too weakly, to the slab and to each other. A star marks what is adsorbed. Energies are electronic, with no zero-point energy unless they say so. PET-MAD ran with D3 dispersion. The slab is Co48Si96, with its lowest 72 atoms held, in a cell of 1.49 nm² by 32.5 Å, with a dipole correction. Its k-mesh is 2×2 shifted for structures and 3×3 shifted for energies, which are extrapolated from a Gaussian smearing of 0.2 eV. Each energy had a search for lower electronic states. rev-vdW-DF2's also tested for a magnet, and the other methods have spin only where it found one. In a bond or a structure the slab's atoms are marked (s) and the layer's (l), and z is from the slab's highest atom under the layer alone. Atoms count as bonded within 1.22 times the sum of their covalent radii plus 0.1 Å, and hollows of different stacking aren't told apart. Wavenumbers are with the slab held still, so by the reduced mass the stretch of a bond to one of its atoms is too low, by up to about half where that atom is much the lighter. The layer is held still too, so the stretch of a heavy atom's bond to one of its light atoms can be several times too low. The layer's copies are spectators, and whatever the equation names is added to them. Every structure has that same count, which stay whole on the slab but are arranged anew, and its energy is taken against the layer alone, as its own search arranged it, which needn't be the lowest way. What is added can squeeze the spectators into the rest of a small cell, which can cost more than on a wide face at this coverage. Only a metal atom that is added, bare or in a complex, may bond to spectators, and not if one of its ligands is their like. Any other bond to one counts as another species, and so as another step. Whether such a layer would form, or last at a process's temperature, isn't tested here.", "the_layer_alone_in_rev-vdW-DF2": {"copies_by_their_bonds": {"Cl to 1 Si": 12}, "it_rebuilds_the_face": "It moves atoms of the slab by up to about 0.9 Å."}, "known_errors": ["Against 9 binding energies of H, O and small molecules on Ru, Rh and Ir, derived from measurements, the mean absolute error was 0.33 eV (29% of the mean size) in rev-vdW-DF2, 0.49 (43%) in r²SCAN+rVV10, 0.33 (29%) in optB88-vdW and 0.29 (25%) in RPBE. In rev-vdW-DF2, all of them were too strong. RPBE's error is mostly that of NH₃ and two alkanes, which it binds too weakly or not at all. In rev-vdW-DF2, 7 differences between them of over 0.2 eV (0.61 on average) were 25% off, and 100% had the right sign. So rev-vdW-DF2 missed our pass mark (0.2 eV and 25%, with differences under 50% off and 85% right in sign). Trends between faces are barely tested. No measured case had a halogen, a precursor or a large ligand, or was on Mo or a compound.", "In all 26 whole reactions that were checked against tabulated enthalpies (of metal halides, carbonyls and RuO₄), all four methods put the way from the gaseous precursor to the film too far uphill, by a mean 1.6 to 1.9 eV a molecule (47% to 57% of the mean size). Their spread doesn't show this error, and how it's shared among the steps is unknown.", "That check is of clean faces. Among spectators only two values were checked, water's binding among O on Ru and CO's barrier to burning among O on Rh (with 0.44 of a layer, against the measured 0.5), and the mean absolute error was 0.18 eV (20% of the mean size) in rev-vdW-DF2, 0.33 (37%) in r²SCAN+rVV10, 0.18 (21%) in optB88-vdW and 0.27 (30%) in RPBE. These are too few for a pass.", "A lower arrangement may exist. A fragment that is no step's reactant has seldom had such a start.", "Of 161 random states and tops on covered faces, a search twice as long from another seed found one lower by over 0.1 eV for 29 (18%), by 1.12 eV at most, and only a higher one for 25. It found one for 1 of the 2 that had none.", "In 14 random cases with no spin in the narrower cells, VASP's r²SCAN+rVV10 gave the saddles' heights over their two ends within 0.008 eV of this program's on average (1.0% of their mean size), and 0.04 eV at worst."], "search": "The learned potential PET-MAD relaxed 112 starts, and then 144 changes to the lowest. The starts brought the free molecule down onto the layer or into a hole in it, or took its poses from the clean face, so a lower form may lie behind a barrier. Some were set aside, as it broke up (2 starts); a spectator rose out of contact with the slab (1 start). Another learned potential relaxed the lowest again. DFT relaxed 4 of the proposed structures.", "reaction": "CoCp(CO)2(g) → CoCp(CO)2*", "its_energy_eV": {"covered": {"rev-vdW-DF2": -0.47, "r²SCAN+rVV10": -0.54, "optB88-vdW": -0.64, "RPBE": 0.11, "range": "0.75 eV, 170% of their mean size (0.17 eV without RPBE)", "signs": "differ, but only by RPBE's"}, "clean": {"rev-vdW-DF2": -1.32, "r²SCAN+rVV10": -1.62, "optB88-vdW": -1.33, "RPBE": 0.05}}, "rise_from_the_clean_face_eV": {"rev-vdW-DF2": 0.85, "r²SCAN+rVV10": 1.08, "optB88-vdW": 0.69, "RPBE": 0.06, "range": "1.02 eV, 152% of their mean size (0.39 eV without RPBE)", "signs": "agree"}, "in_rev-vdW-DF2": {"bonded": "it lies clear of the slab", "bonded_on_the_clean_face": "Co to 1 Co and 1 Si; C to 1 Co", "bonds_to_the_slab_Å": "none, and the nearest contact is 4.70 Å", "own_bonds_Å": {"Co1–C2": 2.07, "Co1–C4": 2.11, "C2–C4": 1.44, "Co1–C6": 2.11, "C4–C6": 1.41, "Co1–C8": 2.07, "C6–C8": 1.44, "Co1–C10": 2.1, "C2–C10": 1.43, "C8–C10": 1.43, "Co1–C12": 1.74, "C12–O13": 1.16, "Co1–C14": 1.74, "C14–O15": 1.16}, "bader_charge_e": 0.2, "bader_charges_e": {"Co1": 0.65, "C2": -0.11, "C4": -0.09, "C6": -0.09, "C8": -0.11, "C10": -0.09, "C12": 0.93, "O13": -1.1, "C14": 0.93, "O15": -1.1}, "work_function_eV": {"the_layer_alone": 5.96, "with_it": 5.12}, "wavenumbers_cm-1": "14 25 28 38 47 54 57 84 90 113 337 348 354 376 464 464 506 569 579 587 617 790 811 819 825 868 907 908 983 1008 1045 1049 1110 1247 1338 1348 1393 1430 1983 1999 3140 3141 3150 3157 3165", "to_the_nearest_spectators_Å": ["H5–Cl(l) 2.96", "H5–Cl(l) 2.96", "O13–Cl(l) 3.46"], "structure_Å": "Co1 0.00 0.00 5.52; C2 1.73 -0.69 6.42; H3 2.56 -0.05 6.72; C4 1.59 -1.32 5.13; H5 2.29 -1.23 4.29; C6 0.38 -2.04 5.13; H7 -0.04 -2.60 4.29; C8 -0.24 -1.85 6.41; H9 -1.20 -2.26 6.71; C10 0.62 -1.05 7.23; H11 0.43 -0.74 8.25; C12 -1.68 0.34 5.20; O13 -2.79 0.56 5.01; C14 0.53 1.62 5.17; O15 0.88 2.70 4.97; Cl(l) 1.95 -3.13 2.06; Cl(l) 1.92 0.69 2.06; Cl(l) -4.61 0.67 2.06"}, "notes": ["CoCp(CO)2* is bound differently on the clean face (Co to 1 Co and 1 Si; C to 1 Co), so the two faces' values are of unlike states."], "doubts": ["Some of these results are doubtful; see the notes after them."], "notes_on_the_results": {"doubts": ["CoCp(CO)2*, with the layer, moves an atom of the slab by about 0.95 Å, so it doesn't simply lie on the face as that was cut."]}, "run_times": ["a search for a fragment's layers with the learned potential PET-MAD (168 atoms): 7,749 s on 16 vCPUs (AMD EPYC).", "anneals by molecular dynamics, and relaxations with a learned potential, and not DFT (156 atoms): 83 s on one shared H100.", "relaxations with a learned potential, and not DFT, 2 runs (156 to 171 atoms): 1 s each on one shared H100.", "rev-vdW-DF2 relaxation of a slab in our DFT code, 8 runs (156 to 171 atoms): 94 to 2,051 s each on 16 vCPUs (AMD EPYC, Intel Xeon).", "rev-vdW-DF2 single point on a slab in our DFT code, with a search for lower electronic states, 3 runs (156 atoms): 71 to 871 s each on 16 vCPUs (AMD EPYC, Intel Xeon).", "a search for a fragment's poses with the learned potential PET-MAD (159 atoms): 2,742 s on 16 vCPUs (AMD EPYC).", "a search for a fragment's poses among spectators with the learned potential PET-MAD (171 atoms): 1,617 s on 16 vCPUs (Intel Xeon).", "r²SCAN+rVV10 single point on a slab in our DFT code, with a search for lower electronic states, 2 runs (156 to 171 atoms): 331 to 848 s each on 16 vCPUs (AMD EPYC, Intel Xeon).", "optB88-vdW single point on a slab in our DFT code, with a search for lower electronic states, 2 runs (156 to 171 atoms): 120 to 124 s each on 16 vCPUs (AMD EPYC).", "RPBE single point on a slab in our DFT code, with a search for lower electronic states, 2 runs (156 to 171 atoms): 96 to 255 s each on 16 vCPUs (AMD EPYC, Intel Xeon).", "a run of our DFT code that needed more memory (171 atoms): 867 s on 16 vCPUs (Intel Xeon).", "rev-vdW-DF2 single point on a slab in our DFT code, with a search for lower electronic states (171 atoms): 411 s on 32 vCPUs (AMD EPYC).", "rev-vdW-DF2 force constants of an adsorbate by finite differences in our DFT code, 3 runs (171 atoms): 983 to 4,641 s each on 16 vCPUs (AMD EPYC, Intel Xeon)."]}